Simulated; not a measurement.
{"formula": "Rb2TlRhBr6", "space_group": "Fm-3m", "property": "relaxed structure and formation energy", "method": {"name": "r²SCAN+rVV10", "program": "our DFT code"}, "notes": ["A learned potential took the relaxation's first steps, and DFT finished it. No distortion of lower symmetry was looked for, except any that an order of spins or orbitals brings, so the crystal may be unstable against one.", "The values with spin–orbit coupling rest on a further run, with no atom moved. All the others leave it out. In our tests on six compounds, our DFT code and VASP differed by 0.01 eV per atom on average in the coupling's effect on the formation energy.", "The hull is built from a list of measured and predicted phases of these elements, in the same method. Most of those were relaxed by a learned potential and then loosely by DFT, which in a few left the potential's cell as it was.", "In our tests the cohesive energies of 22 transition metals missed by 0.4 eV per atom on average, and a compound carries its elements' errors in proportion.", "Without spin–orbit coupling, which lowers free atoms of Tl, Pb, Bi and Po, the cohesive energy is too high.", "The formation energy is relative to bcc Rb, hcp Tl, fcc Rh and solid Br₂.", "Our list of phases has no other structure of this formula, so none was compared.", "In our tests on compounds of Rh, Ir, Pd, Pt or Au with oxygen or a halogen, the gap in r²SCAN+rVV10 was typically 30 to 50% narrower than HSE06's, which may itself be too wide.", "With spin–orbit coupling a gap in r²SCAN+rVV10 is usually too narrow, so it needn't be nearer the real one than the gap without."], "values": {"formation_energy_eV_per_atom": -1.192, "energy_above_hull_meV_per_atom": 41, "cohesive_energy_eV_per_atom": 3.06, "band_gap_eV": 1.51, "gap_is_direct": false, "least_direct_gap_eV": 1.52, "density_g_per_cm3": 4.81, "volume_Å3_per_atom": 33.07, "magnetic_order": "none", "formation_energy_with_spin_orbit_eV_per_atom": -1.174, "band_gap_with_spin_orbit_eV": 1.33, "least_direct_gap_with_spin_orbit_eV": 1.33, "dimensions_of_bonding": 3, "is_polar": false, "nearest_neighbours_Å": {"Rh–Br": 2.49, "Tl–Br": 3.0, "Rb–Br": 3.89}, "neighbours": {"Rb": "12 Br at 3.89 Å [RbBr₁₂ cuboctahedron]", "Tl": "6 Br at 3.00 Å [TlBr₆ octahedron]", "Rh": "6 Br at 2.49 Å [RhBr₆ octahedron]", "Br": "1 Rh at 2.49 Å, 1 Tl at 3.00 Å (Rh–Br–Tl 180°) and 4 Rb at 3.89 Å"}, "lowest_mixture_of_other_formulas": [{"formula": "Rb3Rh2Br9", "space_group": "P6_3/mmc", "share_of_atoms": 0.7, "formation_energy_eV_per_atom": -1.204, "structure_is_by_analogy": true}, {"formula": "TlBr", "space_group": "Pm-3m", "share_of_atoms": 0.2, "formation_energy_eV_per_atom": -0.954, "structure_is_from": "the Materials Project"}, {"formula": "RbBr", "space_group": "Pm-3m", "share_of_atoms": 0.1, "formation_energy_eV_per_atom": -1.985, "structure_is_from": "the Materials Project"}], "energy_above_that_mixture_meV_per_atom": 41}, "structure": {"cell": {"a": 10.977}, "sites": [["Rb", "8c", 0.25, 0.25, 0.25], ["Tl", "4a", 0, 0, 0], ["Rh", "4b", 0.5, 0.5, 0.5], ["Br", "24e", 0.2731, 0, 0]], "relaxed_in": "r²SCAN+rVV10", "before_relaxation": {"source": "a calculated one from the Alexandria database", "space_group": "Fm-3m", "cell": {"a": 11.206}, "sites": [["Rb", "8c", 0.25, 0.25, 0.25], ["Tl", "4a", 0, 0, 0], ["Rh", "4b", 0.5, 0.5, 0.5], ["Br", "24e", 0.275, 0, 0]]}}, "notes_on_the_results": {"notes": ["Through its 6 Br, Tl shares corners with 6 Rh. Through its 6 Br, Rh shares corners with 6 Tl. That count leaves out Rb.", "The RbBr in the mixture lies 3 meV per atom below its usual form, which is in space group Fm-3m (COD 9009737).", "No moments survive from a start with parallel spins.", "The band gap is indirect, from L to a point near k = (0.5, 0.5, 0.06). At their nearest, the two edges' k-points lie 0.25 Å⁻¹ apart. The least direct gap lies at L. Here k is in the reciprocal axes of the conventional cell."], "on_the_method": {"known_error": "On compounds with a large volume per atom in our tests, it missed measured formation enthalpies by 0.06 eV per atom and volumes by 1.7% on average. Its competing phases and elements may have used any of our builds. Put on one zero, their energies agreed within 0.13 meV per atom in nine of ten, but about one magnetic run in fifty ended in another state."}}, "run_times": {"relaxation_and_ground_state": ["The learned potential PET-MAD, first guess at the structure, which DFT may not use (10 atoms): 14 s on 4 vCPUs (AMD EPYC).", "Our DFT code, r²SCAN+rVV10 single point, 2 runs (10 atoms): 9 s (16 k-points) and 13 s (3×3×3 k-mesh, spin-polarised) on 4 vCPUs (Intel Xeon).", "Our DFT code, r²SCAN+rVV10 relaxation (10 atoms, 3×3×3 k-mesh, 5 steps): 13 s on 4 vCPUs (Intel Xeon).", "Our DFT code, r²SCAN+rVV10 relaxation (10 atoms, 5×5×5 k-mesh, 3 steps): 7 s on 16 vCPUs (Intel Xeon).", "Our DFT code, r²SCAN+rVV10 single point with band energies, 2 runs (10 atoms, 3×3×3 k-mesh): 11 s (bands at 22 k-points) and 12 s (bands at 14 k-points) on 4 vCPUs (Intel Xeon).", "Our DFT code, r²SCAN+rVV10+SOC single point with band energies, 2 runs (10 atoms, 16 k-points): 7 s (with a search for the band edges over many further k-points) and 8 s (bands at 8 k-points) on 16 vCPUs (Intel Xeon).", "Together these used 11 vCPU-minutes."]}}